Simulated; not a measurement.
{"formula": "Ir2SnGe", "space_group": "Pmmn", "property": "relaxed structure and formation energy", "method": {"name": "r²SCAN", "program": "our DFT code", "known_error": "On alloys and other crystals with few anions or none in our tests, it missed measured formation enthalpies by 0.05 eV per atom and volumes by 1.5% on average. Its competing phases and elements may have used any of our builds. Put on one zero, their energies agreed within 0.13 meV per atom in nine of ten, but about one magnetic run in fifty ended in another state."}, "notes": ["A learned potential took the relaxation's first steps, and DFT finished it. No distortion of lower symmetry was looked for, except any that an order of spins or orbitals brings, so the crystal may be unstable against one.", "The values with spin–orbit coupling rest on a further run, with no atom moved. All the others leave it out. In our tests on six compounds, our DFT code and VASP differed by 0.01 eV per atom on average in the coupling's effect on the formation energy.", "The hull is built from a list of measured and predicted phases of these elements, in the same method. Most of those were relaxed by a learned potential and then loosely by DFT, which in a few left the potential's cell as it was.", "In our tests the cohesive energies of 22 transition metals missed by 0.4 eV per atom on average, and a compound carries its elements' errors in proportion.", "The states at the Fermi level are averaged over about 0.1 eV.", "The formation energy is relative to fcc Ir, grey Sn and diamond Ge.", "r²SCAN puts grey tin, the reference for Sn, about 0.1 eV per atom too far below white tin, the metal (against the real difference in Mehl et al., arXiv:2010.07168). So a metal's formation energy can be about 0.1 eV too high for each Sn atom, as our fit to measured intermetallics also finds, with a wide scatter. That changes its energy above the hull only where elemental Sn is a competing phase."], "values": {"formation_energy_eV_per_atom": -0.31, "energy_above_hull_meV_per_atom": 8, "cohesive_energy_eV_per_atom": 5.66, "band_gap_eV": 0.0, "states_at_fermi_level_per_eV_per_atom": 0.29, "unenhanced_sommerfeld_coefficient_mJ_per_K2_per_mol_of_atoms": 0.67, "density_g_per_cm3": 13.64, "volume_Å3_per_atom": 17.53, "magnetic_order": "none", "formation_energy_with_spin_orbit_eV_per_atom": -0.281, "band_gap_with_spin_orbit_eV": 0.0, "states_at_fermi_level_with_spin_orbit_per_eV_per_atom": 0.3, "dimensions_of_bonding": 3, "is_polar": false, "nearest_neighbours_Å": {"Ir–Ge": 2.48, "Ir–Sn": 2.75}, "neighbours": {"Ir": "3 Ge (2 at 2.48 and 1 at 2.49 Å), 3 Sn at 2.75 Å and 2 Ir at 2.81 and 2.84 Å", "Sn": "6 Ir at 2.75 Å", "Ge": "6 Ir (4 at 2.48 and 2 at 2.49 Å) [distorted trigonal prism]"}, "shortest_distances_of_other_pairs_Å": {"Sn–Ge": 3.49, "Sn–Sn": 3.55, "Ge–Ge": 3.68}, "lowest_mixture_of_other_formulas": [{"formula": "IrGe", "space_group": "Pnma", "share_of_atoms": 0.5, "formation_energy_eV_per_atom": -0.335, "structure_is_from": "the Materials Project"}, {"formula": "IrSn", "space_group": "P6_3/mmc", "share_of_atoms": 0.5, "formation_energy_eV_per_atom": -0.253, "structure_is_from": "the Materials Project"}], "energy_above_that_mixture_meV_per_atom": -16}, "structure": {"origin_choice": 2, "cell": {"a": 3.84, "b": 5.647, "c": 6.466}, "sites": [["Ir", "4e", 0.25, 0.5012, 0.2112], ["Sn", "2a", 0.25, 0.25, 0.5758], ["Ge", "2b", 0.25, 0.75, 0.8939]], "relaxed_in": "r²SCAN", "before_relaxation": {"source": "a calculated one from the Open Quantum Materials Database", "space_group": "P2_1/m", "cell": {"a": 5.663, "b": 3.854, "c": 6.562, "beta": 90.2}, "sites": [["Ir", "2e", 0.0043, 0.25, 0.2637], ["Ir", "2e", 0.5042, 0.25, 0.3017], ["Sn", "2e", 0.7252, 0.25, 0.9224], ["Ge", "2e", 0.2266, 0.25, 0.5987]]}}, "notes_on_the_results": {"notes": ["The crystal's relaxation began in space group P2_1/m with 8 atoms in the primitive cell, and ended within 0.03 Å of the higher symmetry of space group Pmmn.", "The crystal lies 8 meV per atom above another structure of this formula, one built by analogy with a form of Rh₂SnGe, in space group P2_1/c. That structure has a formation energy of −0.318 eV per atom and 17.2 Å³ per atom, and is listed with 16 atoms in its primitive cell. On its own mesh of k-points, that structure's gap is zero in r²SCAN.", "The relaxed crystal is itself among the listed phases, one from OQMD.", "No lower state came from starting with parallel spins."]}, "run_times": {"relaxation_and_ground_state": ["The learned potential PET-MAD, first guess at the structure, which DFT may not use (8 atoms): 14 s on 4 vCPUs (Intel Xeon).", "Our DFT code, r²SCAN single point, 4 runs (8 atoms): from 10 s (224 k-points, light settings) to 19 s (224 k-points, spin-polarised, light settings) on 4 vCPUs (AMD EPYC), summing to 60 s.", "Our DFT code, r²SCAN relaxation, 3 runs (8 atoms): from 11 s (280 k-points, 4 steps) to 20 s (648 k-points, 6 steps) on 16 vCPUs (AMD EPYC), summing to 47 s.", "Our DFT code, r²SCAN single point with band energies (8 atoms, 300 k-points, bands at 427 k-points): 13 s on 16 vCPUs (AMD EPYC).", "Our DFT code, r²SCAN single point with density of states (8 atoms, 144 k-points, 1,152-point k-mesh for the density of states): 9 s on 16 vCPUs (AMD EPYC).", "Our DFT code, r²SCAN+SOC single point with density of states (8 atoms, 144 k-points, 1,152-point k-mesh for the density of states): 33 s on 16 vCPUs (AMD EPYC).", "Together these used 32 vCPU-minutes."]}}